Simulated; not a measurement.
{"formula": "KNaPu2Br8", "space_group": "P2/m", "property": "electric field gradients and quadrupole couplings", "method": {"name": "r²SCAN+U (U = 1 eV on Pu)", "program": "dft", "known_error": "In our tests on 74 crystals, none a known magnet or with a U, 83 quadrupole couplings lay typically 10% from the measured ones, but small ones can be far off, and in four salts with nearly degenerate d orbitals Fe's Mössbauer splittings were mostly 1.6 to 3 times too large."}, "notes": ["The gradients are for atoms at rest. Vzz is the tensor's principal value of largest size. A coupling is the size of eQVzz/h, for the isotope's tabulated quadrupole moment Q (Stone, IAEA, INDC(NDS)-0833, 2021). A site's number counts its element's sites in the structure's order.", "Spin–orbit coupling is left out, which can move the gradients at and beside Pu. In our tests it moved some heavy elements' by next to nothing, and Bi's in Bi₂Se₃ by over half.", "The gradients are those of the magnetic state, whose order, uneven filling of the orbitals or slight distortion can give a site a gradient or an asymmetry that the structure's symmetry forbids. Where it makes a site's atoms differ, the largest is given. An NQR line leaves out the hyperfine field of that order, which would split it.", "The remaining notes are on the crystal's structure and ground state.", "With spin–orbit coupling a gap in r²SCAN+U is usually too narrow, so it needn't be nearer the real one than the gap without.", "r²SCAN+U can choose the wrong magnetic order, or give one to a crystal that really has none."], "caution": "Some of these results are doubtful; see the notes after them.", "structure": {"cell": {"a": 6.836, "b": 8.997, "c": 7.158, "beta": 93.16}, "sites": [["K", "1a", 0, 0, 0], ["Na", "1b", 0, 0.5, 0], ["Pu", "2l", 0.5, 0.2549, 0.5], ["Br", "2m", 0.2773, 0, 0.636], ["Br", "2n", 0.2715, 0.5, 0.6489], ["Br", "4o", 0.2532, 0.2681, 0.1707]], "relaxed_in": "r²SCAN+U (U = 1 eV on Pu)", "starting_structure": "a calculated one from the Alexandria database"}, "values": {"sites": {"K": {"Vzz_1e21_V_per_m2": 1.25, "asymmetry": 0.36, "isotope": "39K", "quadrupole_coupling_size_MHz": 1.82, "highest_NQR_line_MHz": 0.93}, "Na": {"Vzz_1e21_V_per_m2": 0.78, "asymmetry": 0.33, "isotope": "23Na", "quadrupole_coupling_size_MHz": 1.96, "highest_NQR_line_MHz": 1.0}, "Pu": {"Vzz_1e21_V_per_m2": null}, "Br1": {"Vzz_1e21_V_per_m2": -11.2, "asymmetry": 0.46, "Vzz_axis": "at 88° to its shortest bond (to Pu)", "isotope": "79Br", "quadrupole_coupling_size_MHz": 83.3, "highest_NQR_line_MHz": 43.1}, "Br2": {"Vzz_1e21_V_per_m2": -14.0, "asymmetry": 0.03, "Vzz_axis": "at 88° to its shortest bond (to Pu)", "isotope": "79Br", "quadrupole_coupling_size_MHz": 104, "highest_NQR_line_MHz": 52.2}, "Br3": {"Vzz_1e21_V_per_m2": 11.4, "asymmetry": 0.21, "Vzz_axis": "towards a neighbouring Pu", "isotope": "79Br", "quadrupole_coupling_size_MHz": 84.9, "highest_NQR_line_MHz": 42.8}}}, "ground_state": {"method": "r²SCAN+U", "program": "dft", "energy_above_hull_meV_per_atom": 38, "magnetic_order": "antiferromagnetic", "kind_of_order_is_decided_in_this_method": false}, "notes_on_the_results": {"notes": ["In 10²¹ V/m², Vzz comes out as −28.6 (asymmetry 0.97) at Pu. That isn't given as a value, since the f shell may be partly filled, and this calculation can't be relied on for which of its orbitals are filled.", "By Löwdin's projections, Br1's p orbital along the axis of Vzz holds 1.85 electrons, and the two across it 1.76 each on average; Br2's p orbital along the axis of Vzz holds 1.85 electrons, and the two across it 1.75 each on average; Br3's p orbital along the axis of Vzz holds 1.76 electrons, and the two across it 1.87 each on average. These counts move charge from anions to cations, so they compare only between sites with like neighbours, and to about 0.03 electron. In our tests an imbalance of under 0.2 electron followed the gradient poorly.", "Where the asymmetry is near 1, Vzz's sign and axis say little.", "The remaining notes are on the crystal's structure and ground state.", "The ground state's moments on plutonium are the spins alone, without the orbital moments that spin–orbit coupling brings. The real moments on plutonium, and their order, may be quite different, or they may vanish.", "The magnetic order is undecided, since the lowest states are too close to rank with confidence.", "The gap depends on the order: in r²SCAN+U and on the same k-points, another state, with a net moment of 10.0 μB per formula unit, has a gap that is 0.25 eV narrower.", "The electrons with a U may settle in several states, and this is the lowest that a search found in this cell."]}, "run_times": {"this_property": ["r²SCAN+U single point with electric field gradients (12 atoms, 96 k-points, spin-polarised): 57 s on 16 vCPUs (Intel Xeon).", "r²SCAN+U single point (12 atoms, 96 k-points, spin-polarised): 81 s on 16 vCPUs (Intel Xeon).", "Together these used 37 vCPU-minutes."]}}